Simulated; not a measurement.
{"formula": "SrRhSi", "space_group": "P4/nmm", "property": "optical response and colour of a metal", "method": {"name": "r²SCAN+rVV10", "program": "dft", "known_error": "In our tests on 21 metals, its reflectance near 633 nm missed the measured one by 4 percentage points in the median, but by 19 to 28 in copper, TiN and AuAl₂, and in an earlier test by 38 in VN."}, "notes": ["The spectrum is that of independent particles, without local fields or spin–orbit coupling. The free electrons' damping isn't calculated, but taken as 0.1 eV. The transitions between bands are smeared by 0.1 eV, and their lifetimes, which would smooth peaks and dips, are left out.", "A reflectance is a flat surface's at normal incidence, and the colour is that of its mirror reflection in daylight. They and ε are means over polarisations. The film is free-standing and has that mean ε, and the sunlight is AM1.5G. The sphere is far smaller than the wavelength, and a value for a range is a mean over photon energy. The dip is the lowest clear local minimum from 390 to 750 nm, and its place is only rough.", "Local fields would change ε most for light polarised perpendicular to its layers.", "The lowest plasmon is taken as the first energy at which ε₁ rises through zero with an ε₂ under 2, or under 5 if that zero is sharp. The strongest peak of energy loss can lie far higher. Over 8 eV ε₁ often grazes zero, so the plasmon can be many eV wide, and another zero could have counted. Its energy hasn't been tested against measurement."], "structure": {"origin_choice": 2, "cell": {"a": 4.066, "c": 8.811}, "sites": [["Sr", "2c", 0.25, 0.25, 0.307], ["Rh", "2a", 0.75, 0.25, 0], ["Si", "2c", 0.25, 0.25, 0.8616]], "relaxed_in": "r²SCAN+rVV10", "starting_structure": "a calculated one from the Open Quantum Materials Database"}, "values": {"unscreened_plasma_energy_of_free_electrons_eV": 3.54, "least_unscreened_plasma_energy_over_polarisations_eV": 3.33, "polarisation_of_plasmon_and_onset": "along c", "lowest_plasmon_eV": 10.78, "interband_onset_eV": null, "reflectance_percent": {"450 nm": 34, "550 nm": 44, "633 nm": 54, "650 nm": 56}, "permittivity_at_633_nm": {"ε1": -4.0, "ε2": 10}, "dip_in_reflectance": {"wavelength_nm": 420, "reflectance_percent": 30}, "interband_ε2": {"0.5 eV": 17, "0.75 eV": 18, "1 eV": 27, "1.25 eV": 16, "1.5 eV": 17, "2 eV": 9.0, "3 eV": 6.7, "5 eV": 4.5}, "plasmonic_quality_−ε1/ε2_at_633_nm": 0.4, "colour_CIELAB": {"L*": 72, "a*": 5, "b*": 14, "C*": 15}, "sunlight_absorbed_by_an_opaque_piece_percent": 50, "daylight_through_a_10_nm_film_percent": 46, "width_of_hyperbolic_range_eV": 0.0, "absorption_of_a_small_sphere_in_water_um2_per_um3": {"400 to 700 nm": 26, "700 to 1350 nm": 8.0}, "mean_interband_ε2_from_800_to_2500_nm": 19}, "ground_state": {"method": "r²SCAN+rVV10", "program": "dft", "energy_above_hull_meV_per_atom": 0, "magnetic_order": "none"}, "notes_on_the_results": {"notes": ["The free electrons' plasma energy is 3.54 eV (3.3 across c and 3.9 along c). The plasmon is given for light polarised along c, where the crystal conducts best. That polarisation's ε₁ first rises through zero at 2.48 eV, but with an ε₂ of 2.4 that is too damped to count as a plasmon. With such a loss a zero counts only if its width is under a fifth of its energy, and this one's width is 0.54 eV. The lowest zero that is sharp, or has little loss, is the plasmon at 10.78 eV.", "Up to 8 eV, the mean ε₂ of the transitions between bands has a local peak of 27 at 1.0 eV. For light polarised along c, the ε₂ of the transitions between bands is already over 1 at 0.3 eV, the lowest energy that is looked at, so no onset is given. A clear window, in which it stays under 1 just above the plasmon, is looked for only where the plasmon lies under 5 eV.", "At 633 nm, depending on the polarisation, it reflects 51% across c and 61% along c, a contrast of 10 points.", "Between 0.5 and 5 eV, a small sphere of it in water absorbs with its most prominent peak at 2.18 eV, where its cross-section for each volume is 35 μm² per μm³ and ε is −2.8 + 3.4i for the polarisation that absorbs most. By 5 eV that cross-section has risen further, to 79. The sphere's plasmon needs ε₁ near −3.5 and a small ε₂.", "From 3.34 eV to 5.43 eV, ε₁ is negative for one polarisation and positive for another, and that is the widest of several such stretches. But to count as hyperbolic it has to be larger in size than ε₂ in both, and no such range is 0.05 eV wide. Within that stretch it comes nearest at 4.60 eV, where ε is −1.7 + 4.2i across c and 3.1 + 5.4i along c."]}, "run_times": {"this_property": ["r²SCAN+rVV10 single point with independent-particle optics (6 atoms, 432 k-points, 61 empty bands): 8.4 min on 4 vCPUs (AMD EPYC)."]}}